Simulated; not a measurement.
{"formula": "NaUO2(BO3)", "space_group": "Pbcm", "property": "effective masses", "method": {"name": "r²SCAN without spin–orbit coupling or phonons, as the bare bands' conductivity masses, averaged over each edge's carriers at 300 K", "program": "The DFT code and BoltzTraP2 26.3.1"}, "notes": ["A carrier's mass is the harmonic mean over directions.", "The distance to the next band is the least at one k-point, among the states within 0.1 eV of the edge.", "A density-of-states mass gives the effective density of states at 300 K, and can lie under the conductivity mass where a band isn't parabolic.", "Values are capped at 50 mₑ. A heavier mass is only rough, and the interpolation's noise can make it far too light.", "In reality an actinide's 5f bands are much changed by spin–orbit coupling and by correlation, which are left out, so the figures for any edge that is made of them are only a rough guide.", "Coordinates of k are in the reciprocal axes of the conventional cell.", "The remaining notes are on the crystal's structure and ground state.", "Where empty 5f levels set the gap, that in r²SCAN can be far narrower than a hybrid functional's, and we haven't tested it against measurement.", "With spin–orbit coupling a gap in r²SCAN is usually too narrow, so it needn't be nearer the real one than the gap without."], "caution": "Some of these results are doubtful; see the notes after them.", "structure": {"cell": {"a": 5.819, "b": 10.651, "c": 6.869}, "sites": [["Na", "4c", 0.1064, 0.25, 0], ["U", "4d", 0.4, 0.5662, 0.25], ["B", "4d", 0.2964, 0.8513, 0.25], ["O", "4d", 0.16, 0.4576, 0.25], ["O", "4d", 0.1773, 0.741, 0.25], ["O", "4d", 0.3525, 0.1724, 0.25], ["O", "8e", 0.3666, 0.5887, 0.5826]], "relaxed_in": "r²SCAN", "starting_structure": "a measured one from the Crystallography Open Database"}, "values": {"electron_mass_mₑ": 25, "electron_masses_by_direction_mₑ": {"along c": 11, "along b": 36, "along a": "over 50"}, "electron_density_of_states_mass_mₑ": 21, "effective_density_of_conduction_states_at_300_K_per_cm3": 2.4e+21, "conduction_bottom_at": "Γ", "distance_to_the_next_conduction_band_eV": 0.0, "hole_mass_mₑ": 1.2, "hole_masses_by_direction_mₑ": {"along c": 0.47, "along b": 3.5, "along a": "over 50"}, "hole_density_of_states_mass_mₑ": 3.6, "effective_density_of_valence_states_at_300_K_per_cm3": 1.7e+20, "valence_top_at": "Γ", "distance_to_the_next_valence_band_eV": 0.0}, "ground_state": {"method": "r²SCAN", "program": "dft", "energy_above_hull_meV_per_atom": 0, "magnetic_order": "none"}, "notes_on_the_results": {"notes": ["Electrons, whose edge lies at Γ: 11.0 mₑ along c, 35.5 along b and over 2300 along a, with a harmonic mean of 25.2. Their density-of-states mass, with all bands and valleys, is 20.7 mₑ. At the edge's own wavevector, the next band lies 0.05 eV higher. Among the states within 0.1 eV of the edge, that vertical distance falls to zero.", "Holes, whose edge lies at Γ: 0.47 mₑ along c, 3.45 along b and 190 along a, with a harmonic mean of 1.24. Their density-of-states mass, with all bands and valleys, is 3.60 mₑ. At the edge's own wavevector, the next band lies 0.22 eV lower. Among the states within 0.1 eV of the edge, that vertical distance falls to zero.", "With spin–orbit coupling the conduction bottom is at the zone-boundary point k = (0.5, 0, 0), so the electrons' masses may differ from these.", "With spin–orbit coupling the valence top is at the zone-boundary point k = (0.5, 0, 0), so the holes' masses may differ from these."], "on_the_method": {"known_error": "We have no test on bands as narrow as its electrons', whose masses depend strongly on the functional, and whose real carriers often hop as small polarons."}}, "run_times": {"this_property": ["r²SCAN single point with band energies, 6 runs (32 atoms, 24 k-points): from 18 s (bands at 30 k-points) to 69 s (bands at 320 k-points) on 16 vCPUs (AMD EPYC), summing to 4.9 min.", "r²SCAN single point with band energies (32 atoms, 24 k-points, bands at 2 k-points): 45 s on 4 vCPUs (AMD EPYC).", "BoltzTraP2, band interpolation and Boltzmann transport (32 atoms, 16 bands, 661 irreducible k-points): 17 s on 4 vCPUs (AMD EPYC).", "Together these used 83 vCPU-minutes."]}}